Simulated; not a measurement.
{"formula": "BiAlRuO6", "space_group": "P4_2nm", "property": "electric field gradients and quadrupole couplings", "method": {"name": "r²SCAN", "program": "dft", "known_error": "In our tests on 74 crystals, none a known magnet or with a U, 83 quadrupole couplings lay typically 10% from the measured ones, but small ones can be far off, and in four salts with nearly degenerate d orbitals Fe's Mössbauer splittings were mostly 1.6 to 3 times too large."}, "notes": ["The gradients are for atoms at rest. Vzz is the tensor's principal value of largest size. A coupling is the size of eQVzz/h, for the isotope's tabulated quadrupole moment Q (Stone, IAEA, INDC(NDS)-0833, 2021, and for Bi arXiv:2503.19488). A site's number counts its element's sites in the structure's order. The gradients are calculated with harder PAW data than usual, which can change the gradients at elements other than Bi by about a tenth.", "Spin–orbit coupling is left out, which can move the gradients at and beside Bi. In our tests it moved some heavy elements' by next to nothing, and Bi's in Bi₂Se₃ by over half.", "The gradients are those of the magnetic state, whose order, uneven filling of the orbitals or slight distortion can give a site a gradient or an asymmetry that the structure's symmetry forbids. Where it makes a site's atoms differ, the largest is given. An NQR line leaves out the hyperfine field of that order, which would split it.", "The remaining notes are on the crystal's structure and ground state.", "The magnetic orders were compared without spin–orbit coupling, which is strong on Ru, and can change which is lowest.", "r²SCAN can choose the wrong magnetic order, or give one to a crystal that really has none."], "caution": "The crystal's structure or ground state is in some doubt; see the notes after the results.", "structure": {"cell": {"a": 4.628, "c": 9.343}, "sites": [["Bi", "2a", 0, 0, 0], ["Al", "2a", 0, 0, 0.3321], ["Ru", "2a", 0, 0, 0.6661], ["O", "4c", 0.177, 0.177, 0.4933], ["O", "4c", 0.1995, 0.1995, 0.1801], ["O", "4c", 0.2031, 0.2031, 0.82]], "relaxed_in": "r²SCAN", "starting_structure": "a calculated one from the Alexandria database"}, "values": {"sites": {"Bi": {"Vzz_1e21_V_per_m2": 17.2, "asymmetry": 0.02, "Vzz_axis": "at right angles to c", "isotope": "209Bi", "quadrupole_coupling_size_MHz": 176, "highest_NQR_line_MHz": 29.3}, "Al": {"Vzz_1e21_V_per_m2": -1.16, "asymmetry": 0.21, "isotope": "27Al", "quadrupole_coupling_size_MHz": 4.1, "highest_NQR_line_MHz": 1.22}, "Ru": {"Vzz_1e21_V_per_m2": 13.4, "asymmetry": 0.01, "isotope": "101Ru", "quadrupole_coupling_size_MHz": 150, "highest_NQR_line_MHz": 44.9}, "O1": {"Vzz_1e21_V_per_m2": -7.83, "asymmetry": 0.78, "isotope": "17O", "quadrupole_coupling_size_MHz": 4.85, "highest_NQR_line_MHz": 1.33}, "O2": {"Vzz_1e21_V_per_m2": -10.3, "asymmetry": 0.57, "isotope": "17O", "quadrupole_coupling_size_MHz": 6.37, "highest_NQR_line_MHz": 1.81}, "O3": {"Vzz_1e21_V_per_m2": -10.7, "asymmetry": 0.48, "isotope": "17O", "quadrupole_coupling_size_MHz": 6.64, "highest_NQR_line_MHz": 1.91}}}, "ground_state": {"method": "r²SCAN", "program": "dft", "energy_above_hull_meV_per_atom": 53, "magnetic_order": "antiferromagnetic"}, "notes_on_the_results": {"notes": ["Among the atoms of Bi, Vzz lies along 2 different directions.", "By Löwdin's projections, Bi's p orbital along the axis of Vzz holds 0.52 electrons, and the two across it 0.54 each on average. These counts move charge from anions to cations, so they compare only between sites with like neighbours, and to about 0.03 electron. In our tests an imbalance of under 0.2 electron followed the gradient poorly.", "The remaining notes are on the crystal's structure and ground state.", "The ground state's band edges weren't searched for again with spin–orbit coupling, so its gap with that may be too wide.", "Without a U, the gap in r²SCAN of a compound with moments on an open d shell can be several times too narrow."]}, "run_times": {"this_property": ["r²SCAN single point with electric field gradients (36 atoms, 100 k-points, spin-polarised, 800 eV cutoff): 2.2 min on 16 vCPUs (AMD EPYC).", "r²SCAN single point (36 atoms, 100 k-points, spin-polarised): 34 s on 16 vCPUs (AMD EPYC).", "Together these used 45 vCPU-minutes."]}}